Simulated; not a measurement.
{"formula": "Mn3CrSn2(PO4)6", "space_group": "P1", "property": "magnetic ground state among collinear orders", "method": {"name": "r²SCAN+U (U = 1.7 eV on Mn and 1 eV on Cr)", "program": "dft", "known_error": "On oxides and halides with a U in our tests, it told rightly whether a magnet has a net moment or is an antiferromagnet in 158 of 184, missed measured ordered moments by 0.3 μB on average, and gave an order to 10 of 11 that really have none. Its competing phases and elements may have used any of our builds. Put on one zero, their energies agreed within 0.13 meV per atom in nine of ten, but about one magnetic run in fifty ended in another state."}, "notes": ["The moments are spins alone, and a site's is that within a sphere whose radius is about 0.4 of its atom's shortest bond.", "A label such as Mn2 counts that element's sites, in the structure's order.", "The values with spin–orbit coupling rest on a further run, with no atom moved and the spins started along c. All the others leave it out.", "In our tests on oxides, the gap in r²SCAN with a U missed measured ones by 0.5 eV on average, and was about as often too wide as too narrow.", "With a U, an order of the d orbitals can distort a crystal far more than it really does."], "caution": "Some of these results are doubtful; see the notes after them.", "structure": {"cell": {"a": 8.38, "b": 8.437, "c": 8.509, "alpha": 61.65, "beta": 62.1, "gamma": 62.24}, "sites": [["Mn", "1a", 0, 0, 0], ["Mn", "1a", 0.1823, 0.204, 0.1823], ["Mn", "1a", 0.6972, 0.703, 0.6879], ["Cr", "1a", 0.4874, 0.4961, 0.4866], ["Sn", "1a", 0.3411, 0.35, 0.3353], ["Sn", "1a", 0.8441, 0.8541, 0.8411], ["P", "1a", 0.0906, 0.4112, 0.7795], ["P", "1a", 0.3013, 0.8933, 0.5881], ["P", "1a", 0.3999, 0.7935, 0.0929], ["P", "1a", 0.5928, 0.3074, 0.8819], ["P", "1a", 0.7814, 0.1026, 0.4006], ["P", "1a", 0.8908, 0.6027, 0.2918], ["O", "1a", 0.0274, 0.2565, 0.8128], ["O", "1a", 0.0936, 0.4469, 0.2757], ["O", "1a", 0.0973, 0.909, 0.7363], ["O", "1a", 0.1545, 0.3881, 0.9283], ["O", "1a", 0.2456, 0.435, 0.5766], ["O", "1a", 0.2577, 0.8115, 0.0216], ["O", "1a", 0.2877, 0.0969, 0.4379], ["O", "1a", 0.3479, 0.7434, 0.5115], ["O", "1a", 0.3503, 0.9465, 0.1644], ["O", "1a", 0.4249, 0.5876, 0.249], ["O", "1a", 0.4447, 0.2922, 0.0849], ["O", "1a", 0.4505, 0.8508, 0.6676], ["O", "1a", 0.5125, 0.3527, 0.7345], ["O", "1a", 0.576, 0.2567, 0.4267], ["O", "1a", 0.6051, 0.7763, 0.947], ["O", "1a", 0.6728, 0.4581, 0.836], ["O", "1a", 0.7364, 0.5248, 0.3453], ["O", "1a", 0.743, 0.1046, 0.8974], ["O", "1a", 0.7591, 0.9434, 0.6027], ["O", "1a", 0.809, 0.0459, 0.2462], ["O", "1a", 0.8613, 0.6851, 0.4284], ["O", "1a", 0.9062, 0.7491, 0.0867], ["O", "1a", 0.9318, 0.1671, 0.3769], ["O", "1a", 0.9323, 0.6143, 0.7571]], "relaxed_in": "r²SCAN+U (U = 1.7 eV on Mn and 1 eV on Cr)", "starting_structure": "a calculated one from the Alexandria database"}, "values": {"magnetic_order": "antiferromagnetic", "kind_of_order_is_decided_in_this_method": true, "net_moment_μB_per_formula_unit": 0.0, "site_moments_μB": {"Mn2": [4.05, -4.05], "Mn1": [4.12, -4.12], "Mn3": [3.39, -3.39], "Cr": [2.38, -2.38], "O21": [0.05, -0.05]}, "with_spin_orbit": {"sizes_of_spin_moments_μB": {"Mn": {"from": 3.39, "to": 4.12}, "Cr": 2.38}}, "without_it_on_the_same_k_points": {"sizes_of_spin_moments_μB": {"Mn": {"from": 3.39, "to": 4.12}, "Cr": 2.38}}, "list_of_orders": [{"order": "the ground state's order (spins opposed in all of the Mn1–Mn2 pairs at 3.86 Å, all of the Cr–Mn3 pairs at 4.19 Å, none of the Cr–Mn2 pairs at 5.03 Å and all at 5.05 Å)", "energy_meV_per_magnetic_atom": -3.7}, {"order": "spins opposed in all of the Mn1–Mn2 pairs at 3.86 Å, all of the Cr–Mn3 pairs at 4.19 Å, all of the Cr–Mn2 pairs at 5.03 Å and all at 5.05 Å", "energy_meV_per_magnetic_atom": -3.2}, {"order": "spins opposed in none of the Mn1–Mn2 pairs at 3.86 Å, all of the Cr–Mn3 pairs at 4.19 Å, none of the Cr–Mn2 pairs at 5.03 Å and all at 5.05 Å", "energy_meV_per_magnetic_atom": -2.2}, {"order": "Cr opposed to Mn (spins opposed in none of the Mn1–Mn2 pairs at 3.86 Å, all of the Cr–Mn3 pairs at 4.19 Å, all of the Cr–Mn2 pairs at 5.03 Å and all at 5.05 Å)", "energy_meV_per_magnetic_atom": -1.1}, {"order": "parallel spins", "energy_meV_per_magnetic_atom": 0}]}, "ground_state": {"method": "r²SCAN+U", "program": "dft", "energy_above_hull_meV_per_atom": 101}, "notes_on_the_results": {"notes": ["By their coarse meshes of k-points, the list's energies can be several meV off.", "The crystal's relaxation began in space group R3 with 36 atoms in the primitive cell, and didn't keep that symmetry.", "Spins are opposed in all of the Mn1–Mn2 pairs at 3.86 Å and in all of the Cr–Mn3 pairs at 4.19 Å. The spins form (011) layers 2.4 to 3.7 Å apart, two up and two down.", "This is the lowest state found from 34 collinear starts. The list's distances and energies, per Mn or Cr atom, are from rougher runs with fewer k-points, on the structure relaxed from parallel spins. With the full k-points, and relaxed only where that promised a gain, this state lies 3.7 meV per Mn or Cr atom below parallel spins. Relaxing this order promised next to no gain, so its structure is the one to which the parallel start relaxed. The list leaves out further states, from −0.5 up.", "The electrons with a U may settle in several states, and this is the lowest that a search found in this cell. The orbitals with a U have less symmetry than the starting structure, and the atoms were free to follow."]}}